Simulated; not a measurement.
{"formula": "Y2Rh3Zn", "space_group": "R-3m", "property": "relaxed structure and formation energy", "method": {"name": "r²SCAN", "program": "dft", "known_error": "On alloys and other crystals with few anions or none in our tests, it missed measured formation enthalpies by 0.05 eV per atom and volumes by 1.5% on average. Its competing phases and elements may have used any of our builds. Put on one zero, their energies agreed within 0.13 meV per atom in nine of ten, but about one magnetic run in fifty ended in another state."}, "notes": ["A learned potential took the relaxation's first steps, and DFT finished it. No distortion of lower symmetry was looked for, except any that an order of spins or orbitals brings, so the crystal may be unstable against one.", "The hull is built from a list of measured and predicted phases of these elements, in the same method. Most of those were relaxed by a learned potential and then loosely by DFT, which in a few left the potential's cell as it was.", "In our tests the cohesive energies of 22 transition metals missed by 0.4 eV per atom on average, and a compound carries its elements' errors in proportion.", "The states at the Fermi level are averaged over about 0.1 eV.", "The formation energy is relative to hcp Y (ferromagnetic in r²SCAN, unlike the real metal; the moments lower that metal by about 40 meV per Y atom), fcc Rh and hcp Zn.", "Our list of phases has no other structure of this formula, so none was compared."], "structure": {"cell": {"a": 5.532, "c": 11.954}, "sites": [["Y", "6c", 0, 0, 0.3698], ["Rh", "9d", 0.5, 0, 0.5], ["Zn", "3a", 0, 0, 0]], "relaxed_in": "r²SCAN", "before_relaxation": {"source": "a guess, made by putting other elements into another crystal's structure, and relaxing or resizing it with learned potentials", "space_group": "R-3m", "cell": {"a": 5.487, "c": 12.144}, "sites": [["Y", "6c", 0, 0, 0.3726], ["Rh", "9d", 0.5, 0, 0.5], ["Zn", "3a", 0, 0, 0]]}}, "values": {"formation_energy_eV_per_atom": -0.77, "energy_above_hull_meV_per_atom": 0, "cohesive_energy_eV_per_atom": 5.11, "band_gap_eV": 0.0, "states_at_fermi_level_per_eV_per_atom": 0.6, "unenhanced_sommerfeld_coefficient_mJ_per_K2_per_mol_of_atoms": 1.42, "density_g_per_cm3": 8.68, "volume_Å3_per_atom": 17.6, "magnetic_order": "none", "dimensions_of_bonding": 3, "is_polar": false, "nearest_neighbours_Å": {"Rh–Zn": 2.55, "Y–Rh": 2.91}, "neighbours": {"Y": "9 Rh (3 at 2.91 and 6 at 3.17 Å), 4 Y (1 at 3.11 and 3 at 3.31 Å) and 3 Zn at 3.22 Å", "Rh": "2 Zn at 2.55 Å, 4 Rh at 2.77 Å and 6 Y (2 at 2.91 and 4 at 3.17 Å) [icosahedron]", "Zn": "6 Rh at 2.55 Å and 6 Y at 3.22 Å [icosahedron]"}, "lowest_mixture_of_other_formulas": [{"formula": "YRh2", "space_group": "Fd-3m", "share_of_atoms": 0.5, "formation_energy_eV_per_atom": -0.774, "structure_is_from": "the Materials Project"}, {"formula": "YRhZn", "space_group": "Pnma", "share_of_atoms": 0.5, "formation_energy_eV_per_atom": -0.753, "structure_is_from": "the Materials Project"}], "energy_above_that_mixture_meV_per_atom": -6}, "notes_on_the_results": {"notes": ["The relaxed crystal is itself among the listed phases, one built by analogy with a form of Y₂Rh₃Pt.", "No lower state came from starting with parallel spins."]}, "run_times": {"relaxation_and_ground_state": ["The learned potential PET-MAD, first guess at the structure, which DFT may not use (6 atoms): 11 s on 4 vCPUs (Intel Xeon).", "r²SCAN single point, 5 runs (6 atoms): from 6 s (7×7×7 k-mesh, light settings) to 11 s (10×10×10 k-mesh) on 4 vCPUs (AMD EPYC), summing to 44 s.", "r²SCAN relaxation (6 atoms, 7×7×7 k-mesh, 6 steps): 13 s on 4 vCPUs (AMD EPYC).", "r²SCAN single point with band energies (6 atoms, 484 k-points, bands at 247 k-points): 16 s on 4 vCPUs (AMD EPYC).", "Together these used 5.6 vCPU-minutes."]}}